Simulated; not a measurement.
{"formula": "In4Sn3O12", "space_group": "P1", "property": "Raman spectrum", "method": {"name": "harmonic modes at Γ, from force constants, Born charges and Raman tensors by perturbation theory in r²SCAN, with Placzek's formula for a powder's areas at 532 nm and 300 K, off resonance", "program": "The DFT code, with our own scripts for the modes, their symmetries and their areas", "known_error": "In our tests on 40 insulators, half of 110 measured Raman lines were met within 1.4%, and nine in ten within 7%; the line of largest area was the one that is measured strongest in 8 of 10 crystals (whose spectra we took from memory), and no efficiency was set against a measured one."}, "notes": ["Strongest means of largest area. Widths aren't calculated, and a narrow line may stand taller.", "Only a few kinds of bond are examined in naming a mode's motion, so it may also stretch others.", "The values leave out spin–orbit coupling.", "The remaining notes are on the crystal's structure and ground state.", "The gap of an oxide of Zn, Cd, In or tetravalent Sn in r²SCAN is often half the real one."], "caution": "Some of these results are doubtful; see the notes after them.", "values": {"lines_allowed_by_symmetry": 54, "strongest_line_cm-1": 294, "strongest_line_percent_of_area": 12, "strongest_line_efficiency_1e-9_per_cm_per_sr": 28, "total_efficiency_1e-9_per_cm_per_sr": 230, "lines": [{"frequency_cm-1": 95, "symmetry": "A", "area_percent_of_strongest": 33, "kinetic_energy_and_motion": "Sn 48%, In 34%, O 17%"}, {"frequency_cm-1": 102, "symmetry": "A", "area_percent_of_strongest": 38, "kinetic_energy_and_motion": "In 64%, Sn 25%"}, {"frequency_cm-1": 105, "symmetry": "A", "area_percent_of_strongest": 15, "kinetic_energy_and_motion": "In 68%, Sn 23%"}, {"frequency_cm-1": 110, "symmetry": "A", "area_percent_of_strongest": 16, "kinetic_energy_and_motion": "In 58%, O 26%, Sn 16%"}, {"frequency_cm-1": 117, "symmetry": "A", "area_percent_of_strongest": 17, "kinetic_energy_and_motion": "In 45%, Sn 30%, O 25%"}, {"frequency_cm-1": 127, "symmetry": "A", "area_percent_of_strongest": 32, "kinetic_energy_and_motion": "In 70%, Sn 15%"}, {"frequency_cm-1": 138, "symmetry": "A", "area_percent_of_strongest": 16, "kinetic_energy_and_motion": "In 74%, Sn 20%"}, {"frequency_cm-1": 157, "symmetry": "A", "area_percent_of_strongest": 2, "kinetic_energy_and_motion": "O 39%, In 37%, Sn 23%"}, {"frequency_cm-1": 164, "symmetry": "A", "area_percent_of_strongest": 2, "kinetic_energy_and_motion": "O 51%, In 28%, Sn 21%"}, {"frequency_cm-1": 172, "symmetry": "A", "area_percent_of_strongest": 7, "kinetic_energy_and_motion": "In 58%, Sn 27%, O 15%"}, {"frequency_cm-1": 175, "symmetry": "A", "area_percent_of_strongest": 7, "kinetic_energy_and_motion": "In 65%, Sn 21%"}, {"frequency_cm-1": 180, "symmetry": "A", "area_percent_of_strongest": 9, "kinetic_energy_and_motion": "In 54%, Sn 34%"}, {"frequency_cm-1": 182, "symmetry": "A", "area_percent_of_strongest": 2, "kinetic_energy_and_motion": "Sn 66%, O 18%, In 16%"}, {"frequency_cm-1": 188, "symmetry": "A", "area_percent_of_strongest": 6, "kinetic_energy_and_motion": "In 59%, Sn 28%"}, {"frequency_cm-1": 192, "symmetry": "A", "area_percent_of_strongest": 7, "kinetic_energy_and_motion": "In 45%, Sn 41%"}, {"frequency_cm-1": 213, "symmetry": "A", "area_percent_of_strongest": 6, "kinetic_energy_and_motion": "Sn 36%, In 34%, O 31%"}, {"frequency_cm-1": 224, "symmetry": "A", "area_percent_of_strongest": 16, "kinetic_energy_and_motion": "Sn 35%, In 35%, O 30%"}, {"frequency_cm-1": 231, "symmetry": "A", "area_percent_of_strongest": 16, "kinetic_energy_and_motion": "In 54%, Sn 26%, O 20%"}, {"frequency_cm-1": 252, "symmetry": "A", "area_percent_of_strongest": 5, "kinetic_energy_and_motion": "O 49%, In 25%, Sn 25%"}, {"frequency_cm-1": 262, "symmetry": "A", "area_percent_of_strongest": 9, "kinetic_energy_and_motion": "O 49%, Sn 29%, In 22%"}, {"frequency_cm-1": 269, "symmetry": "A", "area_percent_of_strongest": 20, "kinetic_energy_and_motion": "O 48%, Sn 38%"}, {"frequency_cm-1": 271, "symmetry": "A", "area_percent_of_strongest": 14, "kinetic_energy_and_motion": "O 44%, Sn 39%, In 16%"}, {"frequency_cm-1": 284, "symmetry": "A", "area_percent_of_strongest": 12, "kinetic_energy_and_motion": "O 64%, Sn 20%, In 16%"}, {"frequency_cm-1": 294, "symmetry": "A", "area_percent_of_strongest": 100, "kinetic_energy_and_motion": "O 79%"}, {"frequency_cm-1": 315, "symmetry": "A", "area_percent_of_strongest": 22, "kinetic_energy_and_motion": "O 89%; stretches In–O"}, {"frequency_cm-1": 318, "symmetry": "A", "area_percent_of_strongest": 39, "kinetic_energy_and_motion": "O 85%; stretches In–O"}, {"frequency_cm-1": 329, "symmetry": "A", "area_percent_of_strongest": 31, "kinetic_energy_and_motion": "O 91%"}, {"frequency_cm-1": 337, "symmetry": "A", "area_percent_of_strongest": 82, "kinetic_energy_and_motion": "O 92%; stretches In–O"}, {"frequency_cm-1": 352, "symmetry": "A", "area_percent_of_strongest": 3, "kinetic_energy_and_motion": "O 89%; stretches In–O"}, {"frequency_cm-1": 372, "symmetry": "A", "area_percent_of_strongest": 6, "kinetic_energy_and_motion": "O 88%"}, {"frequency_cm-1": 394, "symmetry": "A", "area_percent_of_strongest": 19, "kinetic_energy_and_motion": "O 95%; stretches In–O"}, {"frequency_cm-1": 404, "symmetry": "A", "area_percent_of_strongest": 15, "kinetic_energy_and_motion": "O 95%; stretches In–O"}, {"frequency_cm-1": 410, "symmetry": "A", "area_percent_of_strongest": 9, "kinetic_energy_and_motion": "O 93%; stretches In–O"}, {"frequency_cm-1": 414, "symmetry": "A", "area_percent_of_strongest": 2, "kinetic_energy_and_motion": "O 90%; stretches In–O"}, {"frequency_cm-1": 421, "symmetry": "A", "area_percent_of_strongest": 3, "kinetic_energy_and_motion": "O 92%; stretches In–O"}, {"frequency_cm-1": 459, "symmetry": "A", "area_percent_of_strongest": 6, "kinetic_energy_and_motion": "O 97%; stretches In–O"}, {"frequency_cm-1": 468, "symmetry": "A", "area_percent_of_strongest": 4, "kinetic_energy_and_motion": "O 95%; stretches In–O"}, {"frequency_cm-1": 476, "symmetry": "A", "area_percent_of_strongest": 3, "kinetic_energy_and_motion": "O 94%; stretches In–O"}, {"frequency_cm-1": 486, "symmetry": "A", "area_percent_of_strongest": 4, "kinetic_energy_and_motion": "O 95%; stretches In–O"}, {"frequency_cm-1": 491, "symmetry": "A", "area_percent_of_strongest": 2, "kinetic_energy_and_motion": "O 96%; stretches In–O and Sn–O"}, {"frequency_cm-1": 506, "symmetry": "A", "area_percent_of_strongest": 4, "kinetic_energy_and_motion": "O 94%; stretches Sn–O"}, {"frequency_cm-1": 522, "symmetry": "A", "area_percent_of_strongest": 24, "kinetic_energy_and_motion": "O 98%; stretches Sn–O and In–O"}, {"frequency_cm-1": 551, "symmetry": "A", "area_percent_of_strongest": 5, "kinetic_energy_and_motion": "O 99%; stretches In–O"}, {"frequency_cm-1": 553, "symmetry": "A", "area_percent_of_strongest": 4, "kinetic_energy_and_motion": "O 98%; stretches In–O and Sn–O"}, {"frequency_cm-1": 560, "symmetry": "A", "area_percent_of_strongest": 8, "kinetic_energy_and_motion": "O 99%; stretches In–O and Sn–O"}, {"frequency_cm-1": 577, "symmetry": "A", "area_percent_of_strongest": 8, "kinetic_energy_and_motion": "O 98%; stretches Sn–O and In–O"}, {"frequency_cm-1": 599, "symmetry": "A", "area_percent_of_strongest": 4, "kinetic_energy_and_motion": "O 98%; stretches Sn–O and In–O"}, {"frequency_cm-1": 604, "symmetry": "A", "area_percent_of_strongest": 9, "kinetic_energy_and_motion": "O 97%; stretches Sn–O and In–O"}, {"frequency_cm-1": 617, "symmetry": "A", "area_percent_of_strongest": 18, "kinetic_energy_and_motion": "O 97%; stretches Sn–O and In–O"}, {"frequency_cm-1": 636, "symmetry": "A", "area_percent_of_strongest": 7, "kinetic_energy_and_motion": "O 96%; stretches Sn–O and In–O"}, {"frequency_cm-1": 646, "symmetry": "A", "area_percent_of_strongest": 11, "kinetic_energy_and_motion": "O 97%; stretches Sn–O and In–O"}, {"frequency_cm-1": 664, "symmetry": "A", "area_percent_of_strongest": 27, "kinetic_energy_and_motion": "O 98%; stretches In–O and Sn–O"}, {"frequency_cm-1": 680, "symmetry": "A", "area_percent_of_strongest": 16, "kinetic_energy_and_motion": "O 98%; stretches Sn–O"}, {"frequency_cm-1": 711, "symmetry": "A", "area_percent_of_strongest": 17, "kinetic_energy_and_motion": "O 99%; stretches Sn–O"}], "optical_modes_by_where_symmetry_allows_them": {"Raman and infrared": "54A"}, "mean_electronic_permittivity": 4.42}, "structure": {"cell": {"a": 6.184, "b": 6.242, "c": 6.273, "alpha": 99.47, "beta": 99.46, "gamma": 99.46}, "sites": [["In", "1a", 0, 0, 0], ["In", "1a", 0.0924, 0.5525, 0.2547], ["In", "1a", 0.5343, 0.2897, 0.18], ["In", "1a", 0.7058, 0.8153, 0.4666], ["Sn", "1a", 0.2558, 0.0831, 0.5444], ["Sn", "1a", 0.3968, 0.6902, 0.8627], ["Sn", "1a", 0.7922, 0.3746, 0.7243], ["O", "1a", 0.0781, 0.5859, 0.9063], ["O", "1a", 0.2159, 0.2647, 0.294], ["O", "1a", 0.3022, 0.7595, 0.5544], ["O", "1a", 0.3403, 0.0032, 0.9568], ["O", "1a", 0.4521, 0.373, 0.7511], ["O", "1a", 0.478, 0.6252, 0.1739], ["O", "1a", 0.574, 0.105, 0.4609], ["O", "1a", 0.7147, 0.7684, 0.8058], ["O", "1a", 0.8106, 0.2736, 0.0248], ["O", "1a", 0.8144, 0.4975, 0.4479], ["O", "1a", 0.9856, 0.1179, 0.6822], ["O", "1a", 0.9841, 0.8667, 0.2874]], "relaxed_in": "r²SCAN", "starting_structure": "a calculated one from the Materials Project"}, "ground_state": {"method": "r²SCAN", "program": "dft", "energy_above_hull_meV_per_atom": 40, "magnetic_order": "none"}, "notes_on_the_results": {"notes": ["The line at 337 cm⁻¹ is 82% as strong as the strongest, so a small error could make them change places.", "In the vibration at 294 cm⁻¹, with the largest move of an atom taken as 0.1 Å, the first-order changes of length include −0.03 to +0.04 Å for Sn–O (2.02 to 2.23 Å long, and changing most at 2.23) and −0.05 to +0.05 Å for In–O (2.10 to 2.50 Å long, and changing most at 2.50).", "For the three strongest lines, the sites with at least 15% of the kinetic energy are: O8 (17%) in the A line at 294 cm⁻¹; O10 (27%), O7 (18%) and O12 (16%) in the A line at 337 cm⁻¹; O9 (20%) and O6 (16%) in the A line at 318 cm⁻¹. An element's sites are numbered in the structure's order.", "With a least direct gap of only 1.82 eV in r²SCAN, the Raman strengths are rough, and in our test a gap of 1.2 eV gave ZnO the wrong strongest line. They grow fast as a gap narrows, so any error in the gap shows in them, and a laser of 2.33 eV that is near the real gap, or above it, gives other strengths, by resonance.", "Polar modes are given at their transverse frequencies, with only the Raman area that is scattered within about 15 cm⁻¹ of those. Their longitudinal and oblique waves scatter at other frequencies, up to 716 cm⁻¹, and are left out of the lines, the total and the shares.", "A separate calculation of its harmonic spectrum, by frozen waves, found no imaginary mode at its own wavevectors."]}, "run_times": {"this_property": ["r²SCAN DFPT Γ-point phonons, permittivity and Born charges with their ground state (19 atoms, 75 k-points, further k-points of its own for the field's response): 5.1 min on 16 vCPUs (AMD EPYC).", "r²SCAN DFPT Raman tensors and χ⁽²⁾ with their ground state (19 atoms, 4×4×4 k-mesh, 6×6×6 k-mesh for the density and further k-points of its own for the field's response): 16 min on 16 vCPUs (AMD EPYC).", "Together these used 5.5 vCPU-hours."]}}